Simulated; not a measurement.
{"series": "insertion in a surface bond, as the site's atoms change (reaction: SiHSiH₃(g) + H* → SiH₂(SiH₃)*; crystal: Ge; face: (001)-2×1; cover of the other sites: H)", "what_changes": "the site's atoms", "about": "These values are gathered from the members' own records, and the series may have further members that aren't given here. A pair of members is compared in the methods that have both. The methods disagree on it if two put it in opposite orders, each by more than any stated margin, and it's otherwise too close to tell if one is within that margin. Signs are counted likewise. A percentage is null where the mean size is within the margin. Agreement between methods doesn't show that they're right.", "quantities": [{"quantity": "the largest rise on the whole way from the reactants to the products, any desorption included, in eV", "methods_and_checks": ["Plane-wave PAW DFT on slabs in the DFT code, with no zero-point terms. A learned potential proposed the structures, r²SCAN+rVV10 converged them, and any other method is a single point on those. This sort of step hasn't been checked against measurements. Where 17 of our saddles' energies from the gas were set against experiments, mostly for small molecules on silicon and metals, r²SCAN+rVV10 was off by 0.38 eV on average (70% of their mean size), and too low in 16. On the same structures the error was 0.30 eV (55%) in rev-vdW-DF2, 0.28 eV (51%) in RPBE. RPBE has no dispersion term, so can put a state that dispersion binds, as it does a large adsorbed molecule, far too high. The methods' agreement is therefore also counted without it. A value “on a cluster” is a hybrid's on the slab, corrected to the named method on a cluster that is cut from it, and so isn't independent of that hybrid's."], "members": [{"member": "at a surface Ge atom", "note": "No saddle was found. Its own record lists a doubt.", "r²SCAN+rVV10": 0.0}, {"member": "at a surface Sn atom next to Ge", "note": "No saddle was found. Its own record lists a doubt.", "r²SCAN+rVV10": 0.0}]}, {"quantity": "the reaction energy, in eV", "methods_and_checks": ["Plane-wave PAW DFT on slabs in the DFT code, with no zero-point terms. A learned potential proposed the structures, r²SCAN+rVV10 converged them, and any other method is a single point on those. This sort of step hasn't been checked against measurements. Where 17 of our saddles' energies from the gas were set against experiments, mostly for small molecules on silicon and metals, r²SCAN+rVV10 was off by 0.38 eV on average (70% of their mean size), and too low in 16. On the same structures the error was 0.30 eV (55%) in rev-vdW-DF2, 0.28 eV (51%) in RPBE. RPBE has no dispersion term, so can put a state that dispersion binds, as it does a large adsorbed molecule, far too high. The methods' agreement is therefore also counted without it. A value “on a cluster” is a hybrid's on the slab, corrected to the named method on a cluster that is cut from it, and so isn't independent of that hybrid's."], "members": [{"member": "at a surface Ge atom", "note": "Its own record lists a doubt.", "r²SCAN+rVV10": -3.14, "CCSD(T) on a cluster": -3.01, "HSE06-D3(BJ)": -3.27, "rev-vdW-DF2": -2.91, "RPBE": -2.45, "ωB97M-V": -2.93}, {"member": "at a surface Sn atom next to Ge", "note": "Its own record lists a doubt.", "r²SCAN+rVV10": -3.21, "CCSD(T) on a cluster": -3.06, "HSE06-D3(BJ)": -3.32, "rev-vdW-DF2": -2.98, "RPBE": -2.62, "ωB97M-V": -2.97}], "agreement": {"margin": 0.03, "all methods but CCSD(T) on a cluster and RPBE": {"on_each_member's_sign": {"agree": 2, "disagree": 0}, "on_each_pair's_order": {"agree": 1, "disagree": 0}}, "all methods": {"on_each_member's_sign": {"agree": 2, "disagree": 0}, "on_each_pair's_order": {"agree": 1, "disagree": 0}}, "HSE06-D3(BJ) against r²SCAN+rVV10": {"on_each_member's_sign": {"agree": 2, "disagree": 0}, "on_each_pair's_order": {"agree": 1, "disagree": 0}, "mean_difference": -0.12, "mean_absolute_difference_as_percent_of_the_mean_size": 3.8, "mean_absolute_difference_in_changes_between_members_as_percent_of_their_mean_size": 28.6}, "rev-vdW-DF2 against r²SCAN+rVV10": {"on_each_member's_sign": {"agree": 2, "disagree": 0}, "on_each_pair's_order": {"agree": 1, "disagree": 0}, "mean_difference": 0.23, "mean_absolute_difference_as_percent_of_the_mean_size": 7.2, "mean_absolute_difference_in_changes_between_members_as_percent_of_their_mean_size": 0.0}, "ωB97M-V against r²SCAN+rVV10": {"on_each_member's_sign": {"agree": 2, "disagree": 0}, "on_each_pair's_order": {"agree": 1, "disagree": 0}, "mean_difference": 0.225, "mean_absolute_difference_as_percent_of_the_mean_size": 7.1, "mean_absolute_difference_in_changes_between_members_as_percent_of_their_mean_size": 42.9}, "CCSD(T) on a cluster against r²SCAN+rVV10": {"on_each_member's_sign": {"agree": 2, "disagree": 0}, "on_each_pair's_order": {"agree": 1, "disagree": 0}, "mean_difference": 0.14, "mean_absolute_difference_as_percent_of_the_mean_size": 4.4, "mean_absolute_difference_in_changes_between_members_as_percent_of_their_mean_size": 28.6}, "RPBE against r²SCAN+rVV10": {"on_each_member's_sign": {"agree": 2, "disagree": 0}, "on_each_pair's_order": {"agree": 1, "disagree": 0}, "mean_difference": 0.64, "mean_absolute_difference_as_percent_of_the_mean_size": 20.2, "mean_absolute_difference_in_changes_between_members_as_percent_of_their_mean_size": 142.9}}}]}